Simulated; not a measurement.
{"formula": "Ho2Ni2Sn", "space_group": "P4/mbm", "property": "electric field gradients and quadrupole couplings", "method": {"name": "r²SCAN", "program": "our DFT code", "known_error": "In our tests on 74 crystals, 83 quadrupole couplings of various elements lay typically 10% from the measured ones, and within 25% four times in five, though small ones can be far off."}, "notes": ["The gradients are for atoms at rest. Vzz is the tensor's principal value of largest size. A coupling is the size of eQVzz/h, for the isotope's tabulated quadrupole moment Q (Stone, IAEA, INDC(NDS)-0833, 2021).", "Spin–orbit coupling is left out, which can move the gradients at and beside Sn. In our tests it moved some heavy elements' by next to nothing, and Bi's in Bi₂Se₃ by over half.", "The gradient at Ni is less sure than the known error says. In our repeats of gradients over 0.3 × 10²¹ V/m² that passed our other checks, our DFT code's and VASP's sizes differed by over a quarter at 17 of 48 sites of Ni and 12 of 44 of Ir, against 4% of all others.", "In our tests on five metals of lanthanides with 4f in the core, each relaxed in both codes, our DFT code's and VASP's gradients at atoms other than the lanthanide and Pt differed by up to a quarter, and small ones and their asymmetries by more.", "Any hyperfine field from the 4f moments of Ho is left out.", "The remaining notes are on the crystal's structure and ground state.", "A real form can lie above another if it is made at high pressure or temperature. DFT can also misrank two forms, as r²SCAN puts rutile above anatase, and hcp Co above bcc.", "Ho is calculated as trivalent, with its 4f electrons held in the core, so their moment and levels are left out. Its PAW file is pslibrary's, regenerated with an added f projector that was set by agreement with VASP.", "The ground state's values with spin–orbit coupling are our DFT code's without it, plus the changes that VASP finds in r²SCAN, since our DFT code can't add it with our PAW files that hold 4f electrons in the core."], "caution": "Some of these results are doubtful; see the notes after them.", "values": {"sites": {"Ho": {"Vzz_1e21_V_per_m2": null}, "Ni": {"Vzz_1e21_V_per_m2": 8.06, "asymmetry": 0.28, "Vzz_axis": "along c", "isotope": "61Ni", "quadrupole_coupling_size_MHz": 31.6, "highest_NQR_line_MHz": 16.0}, "Sn": {"Vzz_1e21_V_per_m2": 10.2, "asymmetry": 0.0}}}, "structure": {"cell": {"a": 7.281, "c": 3.624}, "sites": [["Ho", "4g", 0.1742, 0.6742, 0], ["Ni", "4h", 0.38, 0.88, 0.5], ["Sn", "2b", 0, 0, 0.5]], "relaxed_in": "r²SCAN", "starting_structure": "a calculated one from the Materials Project"}, "ground_state": {"method": "r²SCAN", "program": "our DFT code", "energy_above_hull_meV_per_atom": 20, "magnetic_order_without_4f_moments": "none"}, "notes_on_the_results": {"notes": ["In 10²¹ V/m², Vzz comes out as +9.59 (asymmetry 0.07) at Ho. That isn't given as a value, since the 4f electrons are frozen as a round shell, which leaves out their own gradient.", "By Löwdin's projections, Ni's d orbitals hold 8.92 electrons, and dxy + dx²−y² − (dxz + dyz)/2 − dz² is +0.08, with z along the axis of Vzz. These counts move charge from anions to cations, so they compare only between sites with like neighbours, and to about 0.03 electron. A positive imbalance makes Vzz more positive, but uneven p orbitals, which aren't counted, often outweigh it.", "At Sn, a coarser mesh of k-points may change the gradient by up to a quarter, or by 0.04 × 10²¹ V/m² where it is small.", "The remaining notes are on the crystal's structure and ground state.", "The crystal lies 20 meV per atom above another structure of this formula, one built by analogy with a form of Ho₂Ni₂Pb, in space group Cmmm."]}, "run_times": {"this_property": ["Our DFT code, r²SCAN single point with electric field gradients (10 atoms, 2,106 k-points): 23 s on 16 vCPUs (AMD EPYC).", "Our DFT code, r²SCAN single point with electric field gradients (10 atoms, 980 k-points): 35 s on 4 vCPUs (AMD EPYC).", "Our DFT code, r²SCAN single point (10 atoms, 448 k-points): 36 s on 4 vCPUs (AMD EPYC).", "Together these used 11 vCPU-minutes."]}}